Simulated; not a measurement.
{"formula": "Li3YSc2Te6", "space_group": "C2/m", "property": "refractive index and optical absorption", "method": {"name": "r²SCAN with spin–orbit coupling, by independent particles, with the shift that would give HSE06's gap without the coupling, and without excitons, local fields or phonons", "program": "dft", "known_error": "In our tests it missed 15 measured gaps of compounds of Tl, Pb or Bi by 0.4 eV on average, mostly too low, and eight refractive indices were 4% too high."}, "notes": ["Each transition is smeared by 0.1 eV, which limits how well an onset is placed.", "The onsets share the error of HSE06's gap. In our tests on 150 semiconductors to which it gave 1 to 4 eV, HSE06 missed the measured gap by 0.3 eV on average, and was up to about 1 eV too narrow in ionic ones.", "The remaining notes are on the crystal's structure and ground state.", "Without spin–orbit coupling, a narrow gap in r²SCAN+rVV10 of a compound of Sb, Te, Hg or Tl can be too wide as well as too narrow.", "With spin–orbit coupling a gap in r²SCAN+rVV10 is usually too narrow, so it needn't be nearer the real one than the gap without."], "caution": "Some of these results are doubtful; see the notes after them.", "values": {"refractive_index_at_long_wavelengths": 2.89, "electronic_permittivity": 8.36, "refractive_index_at_589_nm": 3.59, "refractive_index_at_589_nm_by_polarisation": {"perpendicular to the ab plane": 3.22, "along b": 3.76, "along a": 3.77}, "birefringence_at_long_wavelengths": 0.214, "birefringence_at_589_nm": 0.551, "abbe_number": null, "onset_of_direct_absorption_at_1_per_μm_eV": 1.84, "onset_above_band_gap_eV": 0.79, "onset_of_direct_absorption_at_10_per_μm_eV": 2.16, "direct_absorption_at_589_nm_per_μm": 8.3, "efficiency_of_an_ideal_solar_cell_0.5_μm_thick_by_direct_absorption_percent": 12.2}, "structure": {"cell": {"a": 7.286, "b": 12.622, "c": 7.369, "beta": 109.28}, "sites": [["Li", "2a", 0, 0, 0], ["Li", "4g", 0, 0.3362, 0], ["Y", "2d", 0, 0.5, 0.5], ["Sc", "4h", 0, 0.1671, 0.5], ["Te", "4i", 0.2375, 0, 0.7479], ["Te", "8j", 0.2448, 0.1726, 0.2528]], "relaxed_in": "r²SCAN+rVV10", "starting_structure": "a calculated one from the Alexandria database"}, "ground_state": {"method": "r²SCAN+rVV10", "program": "dft", "energy_above_hull_meV_per_atom": 15, "magnetic_order": "none"}, "notes_on_the_results": {"notes": ["Every transition is moved up by 0.44 eV, which without the coupling would make the least direct gap 2.07 eV, as in HSE06. The coupling narrows r²SCAN's least direct gap by 0.24 eV, to 1.39 eV, which the shift makes 1.83 eV. It narrows r²SCAN's band gap by 0.29 eV, and the same change turns the 1.34 eV in HSE06 into 1.05 eV.", "Some polarisation reaches 1 per μm at 1.83 eV, and at 2.01 eV all of them do, a spread of 0.18 eV. The first polarisation lies along a and the last perpendicular to the ab plane, 90° apart.", "Up to 9 eV, the mean ε₂, smoothed by 0.1 eV, has peaks of 9.1 at 2.8 eV, 9.5 at 4.4 eV and 8.7 at 6.4 eV.", "Light of 589 nm lies above the direct gap, so the index there is the real part of a complex one, which we haven't tested and which can change fast with the wavelength. The mean index rises by 0.2845 from 656 to 486 nm, for an Abbe number of 9.1, which doesn't count, since the crystal absorbs at or near those wavelengths.", "Sunlight (AM1.5G) offers 45.8 mA/cm² above the band gap of 1.05 eV, of which a film 500 nm thick on a mirror, with no reflection at its front, absorbs 18.2 by direct transitions. With only the radiative loss of a perfect absorber with that gap, a film's efficiency would be 12.2%. With so indirect a gap a real film also absorbs with a phonon's help, as silicon does, and could be far more efficient.", "Without the coupling, by the same functional and shift, absorption would reach 1 per μm at 2.09 eV, which is 0.75 eV above its band gap of 1.34 eV; the spread between polarisations would be 0.17 eV; at 589 nm the absorption would be 0.20 per μm and the index 3.61; a film's efficiency would be 11.9%."]}, "run_times": {"this_property": ["r²SCAN single point, 2 runs (12 atoms): 13 s (40 k-points) and 18 s (5×5×5 k-mesh) on 4 vCPUs (Intel Xeon).", "r²SCAN single point with band energies (12 atoms, 40 k-points, bands at 79 k-points): 17 s on 16 vCPUs (Intel Xeon).", "r²SCAN single point with band energies, 2 runs (12 atoms, 40 k-points): 13 s (bands at 8 k-points) and 20 s (bands at 40 k-points) on 4 vCPUs (Intel Xeon).", "HSE06 single point with band energies (12 atoms, 60 k-points, bands at 5 k-points): 34 s on 16 vCPUs (Intel Xeon).", "r²SCAN+SOC single point with band energies (12 atoms, 40 k-points, with a search for the band edges over many further k-points): 26 s on 16 vCPUs (Intel Xeon).", "r²SCAN+SOC single point with independent-particle optics (12 atoms, 5×5×5 k-mesh, 10×10×10 k-mesh for the optics, 284 bands): 13 min on 16 vCPUs (Intel Xeon).", "r²SCAN single point with independent-particle optics (12 atoms, 5×5×5 k-mesh, 10×10×10 k-mesh for the optics, 142 bands): 39 s on 16 vCPUs (AMD EPYC).", "r²SCAN single point with independent-particle optics (12 atoms, 60 k-points, 30-point k-mesh for the optics, 142 bands, k·p interpolation between the k-points): 2.0 min on 4 vCPUs (Intel Xeon).", "Together these used 4.2 vCPU-hours."]}}